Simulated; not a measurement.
{"reaction": "[Fe(C₃H₂O₄)(H₂O)₄] ⇌ [Fe(C₃H₂O₄)(OH)(H₂O)₃]⁻ + H⁺", "what": "Loss of a proton from Fe(II) with 1 × malonate, at a net charge of 0", "ligand": {"name": "malonate", "as_a_neutral_molecule": "C₃H₄O₄", "SMILES_without_its_movable_protons,_and_with_its_donors_numbered": "[O-:1]C(=[O:2])CC([O-:3])=[O:4]"}, "about": "An equilibrium in water at 25 °C and infinite dilution, of the sort that decides what wet etches, cleans and polishes dissolve and keep in solution. A complex here has one central atom, and is given in its lowest form found, with whatever number of bound waters that has. Ions and ligands are crossed to fill series, so many of these species would really precipitate, polymerise or react further, or form too slowly to be seen, and none of that is considered.", "series": ["Loss of a proton from M(II) with 1 × malonate, at a net charge of 0", "Loss of a proton from Fe(II) with 1 × L, at a net charge of 0", "Loss of a proton from Fe(II) with n × malonate, at a net charge of +2 − 2n", "Loss of a proton from Fe(II) with 1 × malonate, at a net charge of q"], "method": {"solvent": "There are two models of the water, both inside a continuum. The fuller one gives each solute 12 explicit outer waters, beyond any that are bound to its centre. The other has no outer waters. The continuum has no hydrogen bonds, and hydrates small or highly charged ions too weakly, so without outer waters a reaction that neutralises charge is often too favourable by many powers of ten.", "structures": "The learned potential OrbMol-v2, with a cheap continuum and corrections from DFT, searched the number of bound waters, the donors, the protons' places, the shape and the conformation. The lowest forms were then relaxed in B3LYP-D4 by PySCF, in C-PCM water with SMD's radii, with def2-SVP on H to F, def2-TZVP on heavier atoms (less the main groups' f functions), and diffuse functions on N, chalcogens and halogens. They were ranked by their free energy in ωB97M-V, the main method, less 8 kJ/mol for each bound water, which is our estimate of its gain from outer waters. The lowest was given outer waters, as were any close second and any likely form with one or two more bound waters, which may last only among outer ones. The lowest of those was then taken, by that method and the potential's vibrations, or by DFT's own where those were in doubt. It's used in every method. The model with no outer waters uses the form from which that cluster was begun, which needn't be its own lowest. Except under its clusters, a species is described below as it is with no outer waters.", "outer_waters": "The learned potential searched about 250 arrangements of the outer waters on that form, and B3LYP-D4 relaxed the whole of the likeliest cluster in which the solute keeps its protons and ligands. Its vibrations are from one-sided differences of DFT's forces, less the potential's estimate of their anharmonic error. A solute X has the chemical potential of X(H₂O)₁₂, less that of (H₂O)₁₂ at a twelfth of the liquid's concentration. One minimum so stands for the liquid's many arrangements. Bound waters may come off as it relaxes, which leaves more than 12 outer ones, and those further ones are subtracted at water's own chemical potential. The solute's conformation isn't searched again among the waters, so it may keep an inner hydrogen bond that they would really open. A free ligand, or an ion with only water's ligands, usually has the mean of two or three independent searches. Any CCSD(T) value with outer waters is ωB97M-V's, plus what CCSD(T) changes in the reaction without them, in which each proton is for this counted as H₃O⁺ less H₂O. There is none if a species has another form among the waters.", "free_energies": "All methods share the terms for nuclear motion: a rigid rotor with B3LYP-D4's unscaled harmonic vibrations, from differences of its forces, with Grimme's free-rotor entropy for modes under about 100 cm⁻¹. Small imaginary wavenumbers, which waters' nearly free turns often give, count as real. The terms include the spin's multiplicity and the symmetry number, which for a complex and its clusters is that of its donors on the nearest ideal polyhedron, halved if it's chiral and its ligand isn't. A linear complex has the whole molecule's, if that is larger. Other forms, conformers and orbital degeneracy aren't counted. Solutes are at 1 mol/L, and water is the pure liquid.", "stand_ins": "So it searched again, with a closed-shell element standing in for the centre, for the forms and outer waters of [Fe(C₃H₂O₄)(OH)(H₂O)₂]⁻. DFT relaxed both results with the real element, and the second was taken if it was clearly lower or a new form.", "energies": "Final energies are single points by PySCF, in the def2-TZVPD basis with density fitting, in SMD's continuum of water at 25 °C, with SMD18's radii for Br and I and at least 2 Å for each metal. Elements past Kr have def2's scalar-relativistic core potentials, and there is no other relativity, no spin–orbit coupling and no counterpoise correction. The second continuum is C-PCM, with 1.2 times the van der Waals radii (1.32 Å for H, and at least 2.4 Å for metals) and no surface tensions. The values in a vacuum are on the same structures. There most ions with two or more negative charges don't bind their last electrons, which only the basis holds in. Open shells are unrestricted. Several fillings of the centre's open shell were tried where its levels lie close.", "water": "With outer waters, a water molecule's chemical potential is the step from (H₂O)₁₂ to (H₂O)₁₃, by the means of about 16 searches of each. Without them, it's that of one molecule in the continuum, at 55.34 mol/L.", "protons": "With outer waters, the proton's chemical potential is calculated, as the step from (H₂O)₁₂ to H⁺(H₂O)₁₂. Without them it isn't calculated: its hydration free energy is −1112.5 kJ/mol, which Tissandier and colleagues derived from measurements (as given by Kelly, Cramer and Truhlar, J. Phys. Chem. B 111, 408).", "properties": "Charges, spins and Wiberg's bond orders are of ωB97M-V's orbitals in SMD, in intrinsic atomic orbitals that are built on the free atoms' Hartree–Fock orbitals. The frontier levels are that calculation's too, where the lowest empty one is often a diffuse state, and the dipole is about the centre of mass.", "tests": "Of 464 species that were searched again with twice the starts, 13 came out over 14 kJ/mol lower with outer waters, which is 2.5 powers of ten in a constant, and 13 as much higher. The largest fall was 25 kJ/mol. Of 925 searches of outer waters on ions that had several, 1 ended over 25 kJ/mol above their middle one, or the lower of two. Such a stray is left out, but wouldn't be noticed in a complex with a ligand, which nearly always has only one. In 189 reactions with no outer waters, ωB97M-V/def2-QZVPPD was 2.9 kJ/mol from the main method on average (4.2% of their free energies' mean size). In 189 reactions with no outer waters, ωB97M-V by Psi4 was 0.9 kJ/mol from the main method on average (1.3% of their free energies' mean size).", "runs": "The runs below include those on rival forms, whose warnings needn't apply to the forms that are used."}, "results": [{"model": "with 12 outer waters", "equation": "[Fe(C₃H₂O₄)(H₂O)₄] ⇌ [Fe(C₃H₂O₄)(OH)(H₂O)₃]⁻ + H⁺", "known_error": "Against 183 pKa values of complexes and oxoacids that were measured, or follow from measured constants, ωB97M-V's values with 12 outer waters were 1.6 powers of ten off on average (26% of their mean size), with a mean error of −0.3. The other methods' average misses were: PBE0-D3(BJ) 2.2, r²SCAN-D4 2.6, CCSD(T) 2.1 (on 81). Between like-charged cases that differ only in the ion or the ligand, the 1548 changes were off by 55% of their measured mean size, and 90% of the 1221 of a power of ten or more had the right sign. Within one oxidation state, the 563 changes were off by 80% of their measured mean size, and 85% of the 362 of a power of ten or more had the right sign. The check of ωB97M-V, whose marks were 2 powers of ten, 50% and 85%, was missed. For the 50 with this case's charges, the mean error was −1.0, with a standard deviation of 2.2. Too few have this ion or this ligand to give an error for those.", "scatter": "Independent searches of one solute's outer waters scatter by about 6 kJ/mol, which here is a standard deviation of about 1.4 in the value.", "pKa": {"ωB97M-V": 9.6, "PBE0-D3(BJ)": 8.5, "r²SCAN-D4": 7.5}, "agreement": "The 3 methods agree in sign, and span 2.1, or 22% of ωB97M-V's value. They share the structures and the model of the water, whose errors aren't in that spread."}, {"model": "with no outer waters", "equation": "[Fe(C₃H₂O₄)(H₂O)₄] ⇌ [Fe(C₃H₂O₄)(OH)(H₂O)₂]⁻ + H₂O + H⁺", "known_error": "Against 184 pKa values of complexes and oxoacids that were measured, or follow from measured constants, ωB97M-V's values with no outer waters were 3.7 powers of ten off on average (61% of their mean size), with a mean error of −1.6. The other methods' average misses were: PBE0-D3(BJ) 3.7, r²SCAN-D4 3.6, LC-ωPBE-D3(BJ) 3.8, CCSD(T) 4.3 (on 98). Between like-charged cases that differ only in the ion or the ligand, the 1583 changes were off by 91% of their measured mean size, and 87% of the 1256 of a power of ten or more had the right sign. Within one oxidation state, the 564 changes were off by 118% of their measured mean size, and 85% of the 363 of a power of ten or more had the right sign. The check of ωB97M-V, whose marks were 2 powers of ten, 50% and 85%, was missed. For the 51 with this case's charges, the mean error was −1.4, with a standard deviation of 3.9. Too few have this ion or this ligand to give an error for those.", "pKa": {"ωB97M-V": 8.4, "PBE0-D3(BJ)": 10.3, "r²SCAN-D4": 9.2, "LC-ωPBE-D3(BJ)": 10.1}, "agreement": "The 4 methods agree in sign, and span 1.9, or 23% of ωB97M-V's value. They share the structures and the model of the water, whose errors aren't in that spread.", "in_another_continuum": {"ωB97M-V in C-PCM": 8.8}}], "free_energy's_parts_kJ_per_mol": {"ωB97M-V energy in a vacuum": 1319.0, "ωB97M-V SMD solvation": -75.2, "the protons' cited hydration": -1112.5, "B3LYP-D4 nuclear motion, with spin and symmetry": -83.6, "total with no outer waters": 47.7, "ωB97M-V change to the model with outer waters": 7.1, "total with 12 outer waters": 54.8}, "species": [{"species": "[Fe(C₃H₂O₄)(H₂O)₄]", "spin": "quintet", "spins_tried": ["quintet"], "ωB97M-V_⟨S²⟩": 6.006, "coordination_number": 6, "shape": "octahedral", "opposite_each_other": ["H₂O and H₂O", "H₂O and carboxyl O of C₃H₂O₄", "H₂O and carboxyl O of C₃H₂O₄"], "bonds_to_the_centre": [{"donor": "carboxyl O of C₃H₂O₄", "B3LYP-D4_lengths_Å": [2.031, 2.106], "ωB97M-V_bond_orders": [0.24, 0.18]}, {"donor": "H₂O", "B3LYP-D4_lengths_Å": [2.171, 2.189, 2.206, 2.214], "ωB97M-V_bond_orders": [0.15, 0.15, 0.14, 0.14]}], "ωB97M-V_charges_e": {"Fe": 1.42, "C₃H₂O₄": -1.74, "H₂O, on average": 0.08}, "ωB97M-V_spin_on_the_centre": 3.78, "most_positive_proton": {"on": "O", "ωB97M-V_charge_e": 0.432, "B3LYP-D4_bond_length_Å": 0.971}, "ωB97M-V_levels_eV": {"highest filled": -8.297, "lowest empty": 0.497}, "ωB97M-V_dipole_D": 26.75, "ωB97M-V_SMD_solvation_energy_kJ_per_mol": -342.4, "B3LYP-D4_zero_point_energy_kJ_per_mol": 395.0, "symmetry_number": 2, "searched": {"relaxations by the learned potential": 660, "constitutions ranked by DFT": 91, "forms that DFT began to relax": 10}, "other_forms": [{"form": "[Fe(C₃H₂O₄)(H₂O)₅]", "spin": "quintet", "shape": "octahedral", "donors": {"carboxyl O of C₃H₂O₄": 1, "H₂O": 5}, "free_energy_above_it_with_no_outer_waters_kJ_per_mol": {"ωB97M-V": 22.3, "PBE0-D3(BJ)": 21.8, "r²SCAN-D4": 18.5, "LC-ωPBE-D3(BJ)": 27.3}}, {"form": "[Fe(C₃H₂O₄)(H₂O)₃]", "spin": "quintet", "shape": "trigonal bipyramidal", "donors": {"carboxyl O of C₃H₂O₄": 2, "H₂O": 3}, "free_energy_above_it_with_no_outer_waters_kJ_per_mol": {"ωB97M-V": 8.9, "PBE0-D3(BJ)": 3.7, "r²SCAN-D4": 7.3, "LC-ωPBE-D3(BJ)": 2.6}}], "B3LYP-D4_harmonic_wavenumbers_cm⁻¹": "40 54 66 79 86 93 102 105 109 117 120 128 145 146 162 197 211 228 274 283 300 316 328 339 367 399 406 448 483 506 510 525 565 657 712 818 949 967 973 1163 1288 1349 1407 1434 1573 1576 1578 1584 1588 1611 3055 3157 3751 3758 3758 3760 3825 3833 3834 3836", "B3LYP-D4_atoms_Å": "Fe 0.000 0.000 0.000; O -0.732 3.821 1.641; C -0.438 2.881 0.871; O -0.365 1.662 1.242; C -0.115 3.213 -0.591; C -0.819 2.361 -1.648; O -0.722 1.083 -1.559; O -1.433 2.929 -2.569; H 0.969 3.041 -0.717; H -0.316 4.272 -0.781; O 2.093 0.587 -0.419; O 0.352 -1.794 -1.171; O 0.776 -1.047 1.759; O -2.003 -0.796 0.469; H 2.430 1.292 0.157; H 2.753 -0.123 -0.364; H 1.268 -2.086 -1.304; H -0.148 -2.596 -0.951; H 0.475 -1.965 1.863; H 0.552 -0.609 2.597; H -2.114 -1.760 0.470; H -2.379 -0.494 1.311", "its_clusters_with_outer_waters": [{"hydrogen_bonds_given_to_the_outer_waters": 8, "hydrogen_bonds_taken_from_them": 5, "ωB97M-V_charge_on_them_e": 0.16, "B3LYP-D4_bonds_to_the_centre_Å": {"carboxyl O of C₃H₂O₄": [2.087, 2.124], "H₂O": [2.157, 2.162, 2.187, 2.238]}, "ωB97M-V_chemical_potential_less_that_with_no_outer_waters_kJ_per_mol": -25.8}], "the_first_cluster's_B3LYP-D4_atoms_Å": "Fe 0.000 0.000 0.000; O -0.203 3.980 1.432; C -0.174 3.005 0.648; O -0.460 1.815 1.002; C 0.257 3.256 -0.798; C -0.400 2.389 -1.865; O -0.340 1.115 -1.731; O -0.939 2.949 -2.842; H 1.339 3.041 -0.831; H 0.118 4.315 -1.039; O 2.176 0.496 -0.166; O 0.509 -1.870 -0.947; O 0.351 -0.953 1.909; O -2.124 -0.513 0.100; H 2.661 0.082 0.585; H 2.509 0.039 -0.970; H 1.318 -1.744 -1.497; H -0.154 -2.298 -1.535; H -0.090 -1.844 1.964; H 0.058 -0.433 2.703; H -2.367 -1.467 0.047; H -2.505 -0.166 0.935; O 1.515 -0.580 -4.775; H 1.594 -1.306 -5.411; H 0.560 -0.569 -4.509; O -2.393 1.710 -4.795; H -3.328 1.790 -4.552; H -1.897 2.169 -4.069; O -1.033 -0.473 -3.795; H -0.792 0.089 -3.011; H -1.635 0.117 -4.303; O -0.417 0.442 4.102; H -0.066 0.145 4.954; H -0.370 1.435 4.113; O -3.354 3.147 4.020; H -3.248 2.357 3.439; H -3.800 2.815 4.815; O -1.412 -2.879 -2.671; H -1.392 -2.026 -3.183; H -1.120 -3.573 -3.281; O -2.643 0.985 2.408; H -2.184 0.512 3.127; H -1.892 1.443 1.956; O -0.520 3.173 4.060; H -1.491 3.254 4.182; H -0.380 3.459 3.122; O 2.698 -1.090 -2.390; H 2.340 -0.916 -3.301; H 3.496 -1.627 -2.509; O 3.088 -0.814 2.093; H 3.524 -1.657 1.895; H 2.125 -1.024 2.131; O -0.799 -3.388 1.895; H -1.309 -3.610 2.688; H -1.454 -3.389 1.158; O -2.566 -3.192 -0.230; H -3.460 -3.564 -0.243; H -2.244 -3.200 -1.164"}, {"species": "[Fe(C₃H₂O₄)(OH)(H₂O)₂]⁻", "spin": "quintet", "spins_tried": ["quintet"], "ωB97M-V_⟨S²⟩": 6.007, "coordination_number": 5, "shape": "trigonal bipyramidal", "opposite_each_other": ["H₂O and carboxyl O of C₃H₂O₄"], "bonds_to_the_centre": [{"donor": "carboxyl O of C₃H₂O₄", "B3LYP-D4_lengths_Å": [2.06, 2.132], "ωB97M-V_bond_orders": [0.21, 0.18]}, {"donor": "OH", "B3LYP-D4_lengths_Å": [1.928], "ωB97M-V_bond_orders": [0.39]}, {"donor": "H₂O", "B3LYP-D4_lengths_Å": [2.163, 2.24], "ωB97M-V_bond_orders": [0.15, 0.12]}], "ωB97M-V_charges_e": {"Fe": 1.38, "C₃H₂O₄": -1.76, "H₂O, on average": 0.07, "OH": -0.77}, "ωB97M-V_spin_on_the_centre": 3.75, "most_positive_proton": {"on": "O", "ωB97M-V_charge_e": 0.432, "B3LYP-D4_bond_length_Å": 0.971}, "ωB97M-V_levels_eV": {"highest filled": -8.001, "lowest empty": 0.698}, "ωB97M-V_dipole_D": 14.59, "ωB97M-V_SMD_solvation_energy_kJ_per_mol": -386.8, "B3LYP-D4_zero_point_energy_kJ_per_mol": 298.0, "symmetry_number": 0.5, "searched": {"relaxations by the learned potential": 440, "constitutions ranked by DFT": 59, "forms that DFT began to relax": 18}, "other_forms": [{"form": "[Fe(C₃H₂O₄)(OH)(H₂O)]⁻", "spin": "quintet", "shape": "tetrahedral", "donors": {"carboxyl O of C₃H₂O₄": 2, "OH": 1, "H₂O": 1}, "free_energy_above_it_with_no_outer_waters_kJ_per_mol": {"ωB97M-V": 10.3, "PBE0-D3(BJ)": 4.1, "r²SCAN-D4": 8.0, "LC-ωPBE-D3(BJ)": 2.9}}, {"form": "[Fe(C₃H₂O₄)(OH)(H₂O)₃]⁻", "spin": "quintet", "shape": "trigonal bipyramidal", "donors": {"carboxyl O of C₃H₂O₄": 1, "H₂O": 3, "OH": 1}, "free_energy_above_it_with_no_outer_waters_kJ_per_mol": {"ωB97M-V": 29.7, "PBE0-D3(BJ)": 27.5, "r²SCAN-D4": 24.6, "LC-ωPBE-D3(BJ)": 34.2}}], "B3LYP-D4_harmonic_wavenumbers_cm⁻¹": "97i 27 45 64 77 84 97 124 127 146 156 169 194 209 261 269 305 312 328 411 452 460 490 497 576 590 659 710 827 950 961 976 1154 1282 1345 1412 1434 1571 1578 1586 1607 3052 3156 3757 3758 3816 3833 3837", "B3LYP-D4_atoms_Å": "Fe 0.000 0.000 0.000; O 1.377 0.165 -1.522; C 2.646 0.297 -1.377; O 3.419 0.537 -2.324; C 3.221 0.124 0.030; C 2.634 1.076 1.079; O 1.363 1.117 1.199; O 3.419 1.752 1.779; H 4.311 0.228 0.001; H 2.975 -0.901 0.357; O -1.236 1.771 0.127; O -0.468 -1.478 1.145; O -1.407 -0.640 -1.621; H -1.134 2.322 0.920; H -2.192 1.701 -0.028; H 0.002 -1.487 1.991; H -2.170 -0.061 -1.774; H -0.977 -0.721 -2.488", "forms_compared_with_outer_waters": {"about": "Each is from its own search, and as DFT left it. Their free energies are by ωB97M-V and the learned potential's vibrations, and are unsure by about 10 kJ/mol. ", "forms": [{"form": "[Fe(C₃H₂O₄)(OH)(H₂O)₃]⁻", "spin": "quintet", "shape": "octahedral", "donors": {"carboxyl O of C₃H₂O₄": 2, "H₂O": 3, "OH": 1}, "free_energy_kJ_per_mol": 0}, {"form": "[Fe(C₃H₂O₄)(OH)(H₂O)₂]⁻", "spin": "quintet", "shape": "trigonal bipyramidal", "donors": {"carboxyl O of C₃H₂O₄": 2, "H₂O": 2, "OH": 1}, "free_energy_kJ_per_mol": 7}]}, "its_clusters_with_outer_waters": [{"its_form_in_this_cluster": {"form": "[Fe(C₃H₂O₄)(OH)(H₂O)₃]⁻", "spin": "quintet", "shape": "octahedral", "donors": {"carboxyl O of C₃H₂O₄": 2, "H₂O": 3, "OH": 1}}, "hydrogen_bonds_given_to_the_outer_waters": 6, "hydrogen_bonds_taken_from_them": 8, "ωB97M-V_charge_on_them_e": -0.31, "B3LYP-D4_bonds_to_the_centre_Å": {"carboxyl O of C₃H₂O₄": [2.075, 2.161], "OH": [2.041], "H₂O": [2.24, 2.265, 2.268]}, "ωB97M-V_chemical_potential_less_that_with_no_outer_waters_kJ_per_mol": -34.8}], "the_first_cluster's_B3LYP-D4_atoms_Å": "Fe 0.000 0.000 0.000; O 1.305 -1.533 -0.501; C 2.563 -1.497 -0.662; O 3.204 -2.440 -1.197; C 3.348 -0.288 -0.166; C 2.851 1.071 -0.662; O 1.606 1.316 -0.602; O 3.703 1.894 -1.074; H 3.245 -0.272 0.933; H 4.408 -0.403 -0.409; O -0.768 0.023 -2.134; O -1.241 1.558 0.441; O 0.778 0.005 2.101; O -1.537 -1.567 0.558; H -1.751 -0.068 -2.150; H -0.578 0.932 -2.457; H -1.265 2.161 -0.318; H 0.290 -0.650 2.651; H 0.594 0.895 2.468; H -2.355 -1.046 0.727; H -1.779 -2.161 -0.202; O 1.485 4.746 -3.438; H 2.022 4.732 -2.600; H 1.049 5.612 -3.443; O 1.734 -4.090 -2.745; H 2.270 -3.535 -2.118; H 1.388 -4.816 -2.204; O -2.418 -2.954 -1.617; H -2.972 -2.173 -1.830; H -1.689 -2.898 -2.283; O 0.086 2.706 2.342; H -0.510 3.006 3.044; H -0.512 2.322 1.611; O -3.506 -0.396 -1.974; H -4.161 0.012 -2.559; H -3.698 -0.064 -1.062; O 2.902 4.505 -1.136; H 3.173 3.552 -1.129; H 2.284 4.597 -0.374; O -0.618 -2.170 3.066; H -1.036 -2.111 2.174; H -1.347 -2.062 3.695; O -0.019 2.677 -2.312; H 0.407 3.398 -2.825; H 0.683 2.360 -1.697; O 5.897 -2.416 -1.689; H 4.926 -2.413 -1.504; H 6.049 -3.234 -2.184; O -0.399 -2.465 -3.434; H 0.393 -2.991 -3.171; H -0.294 -1.576 -3.034; O -3.508 0.348 0.629; H -4.128 0.721 1.272; H -2.681 0.943 0.611; O 1.174 4.868 1.027; H 0.403 5.378 0.737; H 0.793 4.089 1.506"}], "run_times": ["a search by a learned potential (OrbMol-v2, with a cheap continuum), with single points by B3LYP-D4 in C-PCM water in PySCF (25 atoms): 532 s on 16 vCPUs (Intel Xeon).", "relaxation of the likeliest forms by B3LYP-D4 in C-PCM water, in PySCF, 4 runs (22 to 25 atoms): 479 to 3,240 s each on 16 vCPUs (AMD EPYC).", "a search by a learned potential (OrbMol-v2, with a cheap continuum), with single points and forces by B3LYP-D4 in C-PCM water in PySCF, 3 runs (24 to 25 atoms): 864 to 1,466 s each on 16 vCPUs (AMD EPYC).", "a search by a learned potential (OrbMol-v2, with a cheap continuum), with single points by B3LYP-D4 in C-PCM water in PySCF (3 atoms): 18 s on 8 vCPUs (AMD EPYC).", "relaxation of the likeliest forms by B3LYP-D4 in C-PCM water, in PySCF (3 atoms): 17 s on 4 vCPUs (AMD EPYC).", "vibrations by B3LYP-D4 in C-PCM water, in PySCF (3 atoms): 5 s on 4 vCPUs (AMD EPYC).", "def2-TZVPD single points in PySCF, in four functionals in SMD water, and in ωB97M-V also in C-PCM and a vacuum, 9 runs (3 to 24 atoms): 11 to 1,826 s each on 4 vCPUs (AMD EPYC, Intel Xeon).", "def2-TZVPD single points in PySCF, in four functionals in SMD water, and in ωB97M-V also in C-PCM and a vacuum, 2 runs (25 atoms): 717 to 1,269 s each on 8 vCPUs (AMD EPYC, Intel Xeon).", "vibrations by B3LYP-D4 in C-PCM water, in PySCF, 6 runs (15 to 25 atoms): 444 to 1,248 s each on 16 vCPUs (AMD EPYC, Intel Xeon).", "a search of outer waters by a learned potential (OrbMol-v2, with a cheap continuum), 3 runs (54 to 58 atoms): 795 to 1,427 s each on 32 vCPUs (AMD EPYC, Intel Xeon).", "relaxation with outer waters by B3LYP-D4 in C-PCM water, in PySCF, 3 runs (57 to 58 atoms): 1,315 to 1,701 s each on 32 vCPUs (AMD EPYC, Intel Xeon).", "vibrations with outer waters by B3LYP-D4 in C-PCM water, in PySCF, 8 runs (57 to 58 atoms): 1,797 to 2,671 s each on 32 vCPUs (AMD EPYC, Intel Xeon).", "def2-TZVPD single points in PySCF, in three functionals in SMD water, 3 runs (54 to 58 atoms): 1,200 to 1,428 s each on 32 vCPUs (AMD EPYC, Intel Xeon).", "a search by a learned potential (OrbMol-v2, with a cheap continuum and a closed-shell stand-in for the centre), with single points and forces by B3LYP-D4 in C-PCM water in PySCF (24 atoms): 1,113 s on 16 vCPUs (AMD EPYC).", "relaxation of the likeliest forms by B3LYP-D4 in C-PCM water, in PySCF (18 atoms): 422 s on 8 vCPUs (AMD EPYC).", "a search for forms with more bound waters by a learned potential (OrbMol-v2, with a cheap continuum), with single points by B3LYP-D4 in C-PCM water in PySCF (21 atoms): 116 s on 8 vCPUs (AMD EPYC).", "relaxation with outer waters by B3LYP-D4 in C-PCM water, in PySCF, 2 runs (54 atoms): 2,224 to 3,621 s each on 16 vCPUs (Intel Xeon).", "a search of outer waters by a learned potential (OrbMol-v2, with a cheap continuum), with a closed-shell stand-in for the centre, 2 runs (54 to 57 atoms): 1,623 to 1,735 s each on 32 vCPUs (AMD EPYC)."]}